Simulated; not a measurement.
{"formula": "Mg2HF3", "space_group": "Amm2", "property": "Bader charges", "method": {"name": "r²SCAN, with Bader's analysis of the density", "program": "our DFT code", "known_error": "In our tests on over 100 crystals, our DFT code's and VASP's mean charges of an element differed by 0.01 e in the median, and by about 0.3 e at most, in perchlorates, where our DFT code's match a calculation with all the electrons."}, "notes": ["A Bader charge is not an oxidation state: in a salt it's usually smaller, and in an alloy it also counts how the atoms share the space.", "Our own script averages the atoms' charges, and gives any maximum of the density on a bond between two like atoms of a non-metal or metalloid to those atoms.", "The remaining notes are on the crystal's structure and ground state.", "The gap of a halide in r²SCAN is typically 25 to 35% too narrow, by our tests."], "values": {"mean_charges_e": {"Mg": 1.77, "H": -0.8, "F": -0.91}, "mean_basin_volumes_Å3": {"Mg": 4.8, "H": 11.9, "F": 14.2}}, "structure": {"cell": {"a": 3.039, "b": 6.556, "c": 6.443}, "sites": [["Mg", "2a", 0, 0, 0], ["Mg", "2b", 0.5, 0, 0.4922], ["H", "2a", 0, 0, 0.3], ["F", "2a", 0, 0, 0.6924], ["F", "4e", 0.5, 0.1971, 0.9972]], "relaxed_in": "r²SCAN", "starting_structure": "a calculated one from the Open Quantum Materials Database"}, "ground_state": {"method": "r²SCAN", "program": "our DFT code", "energy_above_hull_meV_per_atom": 14, "magnetic_order": "none"}, "run_times": {"this_property": ["Our DFT code, r²SCAN single point with Bader charges (6 atoms, 576 k-points): 8 s on 4 vCPUs (Intel Xeon)."]}}